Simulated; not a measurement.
{"formula": "Pt3Pb2Se2", "space_group": "Cmcm", "property": "relaxed structure and formation energy", "method": {"name": "r²SCAN", "program": "dft", "known_error": "On compounds other than oxides and halides in our tests, it missed measured formation enthalpies by 0.06 eV per atom and volumes by 1.6% on average. Its competing phases and elements may have used any of our builds. Put on one zero, their energies agreed within 0.13 meV per atom in nine of ten, but about one magnetic run in fifty ended in another state."}, "notes": ["A learned potential took the relaxation's first steps, and DFT finished it. No distortion of lower symmetry was looked for, except any that an order of spins or orbitals brings, so the crystal may be unstable against one.", "The values with spin–orbit coupling rest on a further run, with no atom moved. All the others leave it out. In our tests on four compounds of Pb, formation energies lay 0.12 eV per atom below measured enthalpies on average without the coupling, and 0.03 below with it.", "The hull is built from a list of measured and predicted phases of these elements, in the same method. Most of those were relaxed by a learned potential and then loosely by DFT, which in a few left the potential's cell as it was.", "In our tests the cohesive energies of 22 transition metals missed by 0.4 eV per atom on average, and a compound carries its elements' errors in proportion.", "Without spin–orbit coupling, which lowers free atoms of Tl, Pb, Bi and Po, the cohesive energy is too high.", "The states at the Fermi level are averaged over about 0.1 eV.", "A label such as Pt1 counts that element's sites, in the structure's order.", "The formation energy is relative to fcc Pt, fcc Pb and trigonal Se."], "structure": {"cell": {"a": 9.115, "b": 12.601, "c": 5.624}, "sites": [["Pt", "4c", 0, 0.1624, 0.25], ["Pt", "8e", 0.2753, 0, 0], ["Pb", "4c", 0, 0.3825, 0.25], ["Pb", "4c", 0, 0.8924, 0.25], ["Se", "8g", 0.2332, 0.6586, 0.25]], "relaxed_in": "r²SCAN", "before_relaxation": {"source": "a calculated one from the Open Quantum Materials Database", "space_group": "Cmcm", "cell": {"a": 9.121, "b": 12.525, "c": 5.652}, "sites": [["Pt", "4c", 0, 0.161, 0.25], ["Pt", "8e", 0.2729, 0, 0], ["Pb", "4c", 0, 0.3829, 0.25], ["Pb", "4c", 0, 0.8927, 0.25], ["Se", "8g", 0.2316, 0.661, 0.25]]}}, "values": {"formation_energy_eV_per_atom": -0.425, "energy_above_hull_meV_per_atom": 0, "cohesive_energy_eV_per_atom": 4.39, "band_gap_eV": 0.0, "states_at_fermi_level_per_eV_per_atom": 0.2, "unenhanced_sommerfeld_coefficient_mJ_per_K2_per_mol_of_atoms": 0.48, "density_g_per_cm3": 11.9, "volume_Å3_per_atom": 23.07, "magnetic_order": "none", "formation_energy_with_spin_orbit_eV_per_atom": -0.352, "band_gap_with_spin_orbit_eV": 0.0, "states_at_fermi_level_with_spin_orbit_per_eV_per_atom": 0.2, "dimensions_of_bonding": 3, "is_polar": false, "nearest_neighbours_Å": {"Pt–Se": 2.43, "Pt–Pb": 2.77}, "neighbours": {"Pt1": "2 Se at 2.43 Å (178° apart) and 4 Pb (1 at 2.77, 2 at 2.90 and 1 at 3.40 Å)", "Pt2": "2 Se at 2.44 Å (176° apart), 2 Pt at 2.81 Å and 4 Pb (2 at 2.89 and 2 at 3.18 Å)", "Pb1": "5 Pt (1 at 2.77 and 4 at 2.89 Å)", "Pb2": "7 Pt (2 at 2.90, 4 at 3.18 and 1 at 3.40 Å)", "Se": "3 Pt (1 at 2.43 and 2 at 2.44 Å) [distorted SePt₃ trigonal pyramid]"}, "shortest_distances_of_other_pairs_Å": {"Pb–Pb": 3.91}, "lowest_mixture_of_other_formulas": [{"formula": "Pt5Se4", "space_group": "P2_1/c", "share_of_atoms": 0.429, "formation_energy_eV_per_atom": -0.375, "structure_is_from": "the Materials Project"}, {"formula": "PtPb", "space_group": "P6_3/mmc", "share_of_atoms": 0.381, "formation_energy_eV_per_atom": -0.307, "structure_is_from": "the Materials Project"}, {"formula": "PbSe", "space_group": "Fm-3m", "share_of_atoms": 0.191, "formation_energy_eV_per_atom": -0.676, "structure_is_from": "the Materials Project"}], "energy_above_that_mixture_meV_per_atom": -18}, "notes_on_the_results": {"notes": ["Learned potentials relaxed some other structures of this formula and put them higher, and DFT didn't calculate them. The nearest is in space group R-3m, and is estimated to lie about 75 meV per atom higher.", "The relaxed crystal is itself among the listed phases, one from OQMD.", "No lower state came from starting with parallel spins.", "Its electrons could fill whole bands, but these overlap the next by at least 0.72 eV."]}, "run_times": {"relaxation_and_ground_state": ["r²SCAN single point, 2 runs (14 atoms): 15 s (120 k-points, light settings) and 16 s (32 k-points, spin-polarised) on 4 vCPUs (AMD EPYC).", "r²SCAN single point, 3 runs (14 atoms): from 10 s to 14 s (both of those: 120 k-points, spin-polarised, light settings) on 16 vCPUs (AMD EPYC), summing to 37 s.", "r²SCAN relaxation (14 atoms, 120 k-points, 6 steps): 14 s on 16 vCPUs (AMD EPYC).", "r²SCAN single point with band energies (14 atoms, 175 k-points, bands at 141 k-points): 21 s on 16 vCPUs (AMD EPYC).", "r²SCAN single point with density of states (14 atoms, 75 k-points, 600-point k-mesh for the density of states): 17 s on 16 vCPUs (AMD EPYC).", "r²SCAN+SOC single point with density of states (14 atoms, 75 k-points, 600-point k-mesh for the density of states): 50 s on 16 vCPUs (AMD EPYC).", "Together these used 39 vCPU-minutes."]}}